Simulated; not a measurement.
{"formula": "NaCuCl4", "space_group": "P2_1/c", "property": "magnetic ground state among collinear orders", "method": {"name": "r²SCAN+rVV10", "program": "dft", "known_error": "On insulators without a U in our tests, it told rightly whether a magnet has a net moment or is an antiferromagnet in 124 of 135, missed measured ordered moments by 0.4 μB on average, and gave an order to 9 of 22 that really have none. Its competing phases and elements may have used any of our builds. Put on one zero, their energies agreed within 0.13 meV per atom in nine of ten, but about one magnetic run in fifty ended in another state."}, "caution": "Some of these results are doubtful; see the notes after them.", "values": {"magnetic_order": "none", "kind_of_order_is_decided_in_this_method": true, "net_moment_μB_per_formula_unit": 0.0}, "structure": {"cell": {"a": 6.762, "b": 6.066, "c": 7.484, "beta": 117.21}, "sites": [["Na", "2a", 0, 0, 0], ["Cu", "2d", 0.5, 0, 0.5], ["Cl", "4e", 0.1685, 0.1384, 0.3899], ["Cl", "4e", 0.365, 0.7653, 0.7807]], "relaxed_in": "r²SCAN+rVV10", "starting_structure": "a calculated one from the Alexandria database"}, "ground_state": {"method": "r²SCAN+rVV10", "program": "dft", "energy_above_hull_meV_per_atom": 52}, "notes_on_the_results": {"notes": ["No lower state came from starting with parallel or opposed spins.", "At its size, the gap in r²SCAN+rVV10 is typically 20 to 40% too narrow, by our tests, and can be under half the real one."]}}